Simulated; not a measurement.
{"formula": "SrC2O2N2", "space_group": "R3c", "property": "lattice thermal conductivity", "of": {"temperature_K": 300}, "method": {"name": "the phonons' Boltzmann equation with three-phonon, four-phonon and isotope scattering, and wave-like tunnelling between branches, on forces from r²SCAN", "program": "The DFT code, phono3py 4.13 and FourPhonon 1.3, with our own scripts for the force constants", "known_error": "In our tests near 300 K, some in PBEsol, crystals that were too anharmonic for this method or had imaginary modes came out at 0.3 to 4 times the measured value."}, "notes": ["An element's sites are numbered in the order in which the structure lists them.", "Wavevectors q are in the reciprocal axes of the conventional cell.", "The remaining notes are on the crystal's structure and ground state.", "The gap in r²SCAN is typically 20 to 30% too narrow, by our tests."], "caution": "Some of these results are doubtful; see the notes after them.", "structure": {"cell": {"a": 11.914, "c": 12.56}, "sites": [["Sr", "18b", 0.0049, 0.3573, 0], ["C", "18b", 0.1204, 0.022, 0.1416], ["C", "18b", 0.1263, 0.0423, 0.8811], ["O", "18b", 0.141, 0.4278, 0.8132], ["O", "18b", 0.1704, 0.4175, 0.5421], ["N", "18b", 0.023, 0.1247, 0.6405], ["N", "18b", 0.0442, 0.1306, 0.3827]], "relaxed_in": "r²SCAN", "starting_structure": "a measured one from the Crystallography Open Database"}, "values": {"conductivity_W_per_m_K": null}, "ground_state": {"method": "r²SCAN", "program": "dft", "energy_above_hull_meV_per_atom": 0, "magnetic_order": "none"}, "notes_on_the_results": {"notes": ["The conductivity isn't settled, since the calculation gives its phonons a mean width of 8.7% of their frequencies, which is too wide for the method, whose limit is 8%. That width may be the method's error, since the crystal has stiff bonds, with phonons up to 1593 cm⁻¹, and where such bonds swing, as in a molecular ion, this method can overstate four-phonon scattering. Without four-phonon scattering, whose calculated rates are unsure once they are so high, the mean width would be 5.7%. The fitted force constants give no imaginary phonon.", "The solution itself came to 0.70 W/(m K), as a mean over directions. That and the figures below may be far off, and count as no values. In our tests, crystals that were too anharmonic mostly came out at 0.4 to 0.9 times their measured conductivities, but CuI at 4 times. The force constants were fitted to the forces in 48 randomly displaced supercells, with Born charges found by perturbation theory with r²SCAN.", "By direction, the solution came to 0.73 W/(m K) in the plane of a and b, and 0.64 along c.", "The heat capacity is 1.88 MJ/(m³ K). In displacements as large as classical thermal motion's, the cubic forces are 11% of the harmonic ones. The strongest bonds set that figure, which says little of a loosely held atom. Over all the modes, most of which carry little heat, the phonons' widths are on average 8.7% of their frequencies, and would be 5.7% without four-phonon scattering. Four-phonon collisions make 23% of the scattering of those that carry the heat.", "Half of the heat is carried by phonons below 89 cm⁻¹, and nine tenths below 309, in a spectrum that reaches 1593 and whose widest gap runs from 852 to 998. Half is carried by free paths of over 0.80 nm, in modes that hold 5.1% of the heat capacity. Half is carried by phonons that are faster than 1.4 km/s, and half by those that live longer than 0.59 ps. These medians follow whichever modes still carry the heat, so more scattering can raise them.", "By frequency, in steps of 100 cm⁻¹ from zero, the shares of the heat are 54, 21, 15, 1, 0, 0, 0, 1 and 5%, with 2% above 900. By branch, counted from the lowest at each wavevector, the first 6 carry 9, 14, 7, 5, 3 and 2%, and the other 120 together 60%.", "These are the 8 modes with the largest shares of the heat on this mesh of 225 wavevectors, each with its number of equivalent wavevectors, its frequency, speed and lifetime, and their joint share: branch 3 at q = (0, 0, 1/3), ×2, 38 cm⁻¹, 4.1 km/s, 2.4 ps, 3.5%; branch 8 at q = (1/5, 1/5, 1/3), ×12, 78 cm⁻¹, 3.8 km/s, 0.72 ps, 3.0%; branch 2 at q = (1/5, 0, 1/3), ×6, 32 cm⁻¹, 2.9 km/s, 1.5 ps, 2.4%; branch 2 at q = (1/5, 1/5, 1/3), ×12, 37 cm⁻¹, 2.4 km/s, 1.2 ps, 2.0%; branch 1 at q = (1/5, 0, 0), ×6, 8 cm⁻¹, 1.3 km/s, 6.3 ps, 1.7%; branch 2 at q = (0, 1/5, 1/3), ×6, 32 cm⁻¹, 2.4 km/s, 1.3 ps, 1.4%; branch 9 at q = (2/5, 0, 0), ×6, 87 cm⁻¹, 3.4 km/s, 0.81 ps, 1.2%; branch 2 at q = (2/5, 0, 1/3), ×6, 37 cm⁻¹, 2.7 km/s, 1.2 ps, 1.2%. The modes nearest Γ also stand for the longer waves that the mesh misses, so their shares, and those of the lowest frequencies, depend on the mesh. The four-phonon rates are sampled at random, so the lifetime and share of a mode that is scattered mostly that way can be far off.", "It would be 12% higher without four-phonon scattering, 3% higher with one isotope of each element, and the same by relaxation times. Tunnelling between modes gives 72% of it, or 0.51 W/(m K), which is left out of the shares of the heat above. Our own correction for the longest sound waves, which phono3py's mesh samples poorly, gives 2% of the conductivity. In grains of 100 nm, whose walls scatter every phonon, it is 0.70 W/(m K), or 100% as much. Of the heat in those grains, tunnelling aside, half is carried below 90 cm⁻¹ and nine tenths below 309, and the lowest three branches carry 29%. With the bulk crystal's tunnelling, the conductivity within such a grain is 0.73 W/(m K) along a, 0.73 along b and 0.63 along c. Tunnelling isn't calculated again for the mean values without four-phonon scattering, with one isotope of each element and in grains, but is held at 0.51 W/(m K).", "By the fitted force constants, the lowest optical mode at Γ is 43 cm⁻¹, with 50% of its kinetic energy on Sr, 32% on O (27% on O2) and 10% on N; and the lowest mode of the waves that double the cell, at q = (0, 1/2, 1), is 27 cm⁻¹, moving the atoms mostly along c, with 41% of its kinetic energy on Sr, 34% on O (21% on O2 and 13% on O1), 14% on N and 10% on C. Under 40 cm⁻¹ the fit can be off by tens of cm⁻¹, and can hide a weak instability.", "At 300 K its phonons are strongly damped. Heat then also shifts their frequencies, which is left out, and can change the value by a third or more. The widths and the four-phonon share may be too high, and the conductivity too low, since the crystal has stiff bonds, with phonons up to 1593 cm⁻¹, and where such bonds swing, as in a molecular ion, this method can overstate four-phonon scattering.", "A separate calculation of its harmonic spectrum, by frozen waves, found no imaginary mode at its own wavevectors."]}, "run_times": {"this_property": ["Drawing of randomly displaced supercells: 4 s on 4 vCPUs (Intel Xeon).", "r²SCAN single point, 52 runs: from 10 s (168 atoms, 1 k-point) to 53 s (210 atoms, 4 k-points) on 16 vCPUs (AMD EPYC), summing to 19 min.", "r²SCAN DFPT permittivity and Born charges with their ground state (42 atoms, 3×3×3 k-mesh, further k-points of its own for the field's response): 27 s on 16 vCPUs (AMD EPYC).", "phono3py and FourPhonon, phonon Boltzmann transport with three-phonon scattering and randomly sampled four-phonon processes, after a fit of force constants to given forces (42 atoms, 225 three-phonon q-points): 20 min on 16 vCPUs (AMD EPYC).", "Together these used 11 vCPU-hours."]}}